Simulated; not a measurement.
{"formula": "Sc2RhAg", "space_group": "P4/mmm", "property": "optical response and colour of a metal", "method": {"name": "r²SCAN", "program": "dft", "known_error": "In our tests on 21 metals, its reflectance near 633 nm missed the measured one by 4 percentage points in the median, but by 19 to 28 in copper, TiN and AuAl₂, and in an earlier test by 38 in VN."}, "notes": ["The spectrum is that of independent particles, without local fields or spin–orbit coupling. The free electrons' damping isn't calculated, but taken as 0.1 eV. The transitions between bands are smeared by 0.1 eV, and their lifetimes, which would smooth peaks and dips, are left out.", "A reflectance is a flat surface's at normal incidence, and the colour is that of its mirror reflection in daylight. They and ε are means over polarisations. The film is free-standing and has that mean ε, and the sunlight is AM1.5G. The sphere is far smaller than the wavelength, and a value for a range is a mean over photon energy. The dip is the lowest clear local minimum from 390 to 750 nm, and its place is only rough.", "r²SCAN puts the filled d bands of Ag too high, so any transitions from them begin too low, in a true metal by some tenths of an eV.", "The lowest plasmon is taken as the first energy at which ε₁ rises through zero with an ε₂ under 2, or under 5 if that zero is sharp. The strongest peak of energy loss can lie far higher. Over 8 eV ε₁ often grazes zero, so the plasmon can be many eV wide, and another zero could have counted. Its energy hasn't been tested against measurement."], "caution": "The crystal's structure or ground state is in some doubt; see the notes after the results.", "values": {"unscreened_plasma_energy_of_free_electrons_eV": 5.5, "least_unscreened_plasma_energy_over_polarisations_eV": 5.22, "polarisation_of_plasmon_and_onset": "along c", "lowest_plasmon_eV": 11.55, "interband_onset_eV": null, "reflectance_percent": {"450 nm": 31, "550 nm": 35, "633 nm": 50, "650 nm": 52}, "permittivity_at_633_nm": {"ε1": -3.2, "ε2": 8.2}, "dip_in_reflectance": {"wavelength_nm": 420, "reflectance_percent": 31}, "interband_ε2": {"0.5 eV": 39, "0.75 eV": 27, "1 eV": 15, "1.25 eV": 11, "1.5 eV": 10, "2 eV": 7.5, "3 eV": 7.3, "5 eV": 8.3}, "plasmonic_quality_−ε1/ε2_at_633_nm": 0.39, "colour_CIELAB": {"L*": 68, "a*": 10, "b*": 9, "C*": 13}, "sunlight_absorbed_by_an_opaque_piece_percent": 42, "daylight_through_a_10_nm_film_percent": 50, "width_of_hyperbolic_range_eV": 0.0, "absorption_of_a_small_sphere_in_water_um2_per_um3": {"400 to 700 nm": 24, "700 to 1350 nm": 8.5}, "mean_interband_ε2_from_800_to_2500_nm": 19}, "structure": {"cell": {"a": 3.242, "c": 6.939}, "sites": [["Sc", "2g", 0, 0, 0.2299], ["Rh", "1c", 0.5, 0.5, 0], ["Ag", "1d", 0.5, 0.5, 0.5]], "relaxed_in": "r²SCAN", "starting_structure": "a calculated one from the Alexandria database"}, "ground_state": {"method": "r²SCAN", "program": "dft", "energy_above_hull_meV_per_atom": 12, "magnetic_order": "none"}, "notes_on_the_results": {"notes": ["The free electrons' plasma energy is 5.50 eV (5.2 across c and 6.0 along c). The plasmon is given for light polarised along c, where the crystal conducts best. That polarisation's ε₁ first rises through zero at 2.33 eV, but with an ε₂ of 5.0 that is too damped to count as a plasmon. The lowest zero that is sharp, or has little loss, is the plasmon at 11.55 eV.", "Up to 8 eV, the mean ε₂ of the transitions between bands has a local peak of 13 at 4.1 eV. For light polarised along c, the ε₂ of the transitions between bands is already over 1 at 0.3 eV, the lowest energy that is looked at, so no onset is given. A clear window, in which it stays under 1 just above the plasmon, is looked for only where the plasmon lies under 5 eV.", "At 633 nm, by axis, ε is −2.3 + 9.0i across c and −5.0 + 6.6i along c. Depending on the polarisation, it reflects 47% across c and 57% along c, a contrast of 10 points.", "Between 0.5 and 5 eV, a small sphere of it in water absorbs with its most prominent peak at 2.13 eV, where its cross-section for each volume is 30 μm² per μm³ and ε is −2.6 + 5.6i for the polarisation that absorbs most. By 5 eV that cross-section has risen further, to 61. The sphere's plasmon needs ε₁ near −3.5 and a small ε₂.", "From 4.12 eV to 4.48 eV, ε₁ is negative for one polarisation and positive for another, and that is the widest of several such stretches. But to count as hyperbolic it has to be larger in size than ε₂ in both, and no such range is 0.05 eV wide. Within that stretch it comes nearest at 4.32 eV, where ε is −2.8 + 11i across c and 4.3 + 17i along c.", "The remaining notes are on the crystal's structure and ground state.", "The crystal's relaxation began in space group Pmmm with 4 atoms in the primitive cell, and ended within 0.03 Å of the higher symmetry of space group P4/mmm.", "Learned potentials relaxed some other structures of this formula and put them higher, and DFT didn't calculate them, so one may still be lower."]}, "run_times": {"this_property": ["r²SCAN single point with independent-particle optics (4 atoms, 784 k-points, 196-point k-mesh for the optics, 69 bands, k·p interpolation between the k-points): 33 s on 4 vCPUs (AMD EPYC)."]}}